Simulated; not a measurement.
{"what": "the O 1s and Al 2p XPS lines at a defect", "defect": "interstitial H", "place": "4.6 Å into the amorphous Al₂O₃ from interface 2, the N face, (000-1), of GaN under Al₂O₃", "stack": "Al₂O₃ on GaN(0001)", "series": ["XPS lines: interstitial H in a stack of Al₂O₃ on GaN(0001), by its depth at interface 2, the N face, (000-1), of GaN under Al₂O₃"], "model": "The clean cell has 285 atoms and is 11.5 × 11.5 Å in the plane. It repeats 13 Å of GaN and 11 Å of amorphous Al₂O₃, with no vacuum. The cell is a periodic stack of 13 Å of GaN(0001), at its own r²SCAN lattice in the plane, and 11 Å of amorphous Al₂O₃, of about 3.2 g/cm³. The channel's two faces have 14 Ga–O, 12 N–Al, 3 N–H and 1 Ga–H bonds. The film has just enough oxygen to close every shell. The learned potentials NEP89 and PET-MAD melted the film and cooled it over about 110 ps, with restraints that kept the faces' chosen bonds, the layers and a small dipole, and hindered its crystallising. It was chosen from several such quenches for a clean gap and a weak field in the channel, in r²SCAN. r²SCAN made and undid 24 defects in it, to let it settle, and relaxed its atoms and its period. A real interface has many local structures, and this is only one model. The disorder of so small a cell leaves a built-in field of about 0.9 V/nm in the film, in HSE06, which shifts its levels with depth. The Al₂O₃ has partly ordered, following the crystal, with its O in five planes, so it is no true glass, though its band edges are taken as the glass's.", "method": "XPS binding energies by ΔSCF in VASP 6.6.1, with plane waves to 420 eV and PAW potentials, in the screened hybrid HSE06, the meta-GGA r²SCAN and the GGA PBEsol, each self-consistent. A binding energy is the total energy with one core electron taken from one atom, less the ground state's, with the atoms held. The valence electrons relax about the hole. The hole is spherical and has no spin, and the other core electrons are frozen, so there are no multiplets, spin–orbit splittings, satellites or widths. The structures were relaxed beforehand in our DFT code's HSE06. The runs have the one k-point (¼, ¼, ¼). The electron leaves the cell, and the hole's periodic images are removed by this study's own solution of Komsa and Pasquarello's model, with the layers' calculated optical permittivities. That leaves a lone hole at its nearest interface, with the thick layer on each side going on for ever, and with any layer of under 8.5 Å between them as it is. No layer has free carriers. The defect has the lowest form that a search found near its site, from starts that were built by rule or proposed by learned potentials. It's named as it was built, and its bonds show what it became. Only a few of the added and near atoms have a hole. Most near ones were picked for a bond to an added atom or for the largest change of their potential in our DFT code, so they aren't typical. Each charge has the spin that a search for lower electronic states found in our DFT code, and keeps it with the hole. Of the charges that stayed at the defect, those given are up to three that HSE06 has lowest as the Fermi level crosses the gap of GaN, with the one at its top, and the neutral one of a bare O vacancy. None under −4 was tried, and those over +4 only for some impurities and added protons. The defect's own images are removed by that model too, with static permittivities, and its cell is lined up with the clean stack at the far atoms. The PAW files are Al_GW, Ga_d, H, N and O. VASP's warning from BRMIX comes once, as a charged cell's run starts from neutral atoms' densities, and is harmless there. Where mixing didn't settle, a run went on by direct minimisation, and any error from FEXCP is that first try's.", "known_errors": "Against measurements, this study's HSE06 values (r²SCAN's at metals) were off on average by 0.32 eV (28.4%) in 55 shifts of atoms at interfaces or defects (with the right sign in 50 of the 51 of 0.3 eV or more), 0.33 eV (12.1%) in 16 shifts between layers (with the right sign in 16 of the 16 of 0.3 eV or more) and 0.42 eV (42% of a typical shift of 1 eV) in 38 lines counted from another element's or from a metal's Fermi level. Our marks are 25% with nine right signs in ten for each of the first two groups, and 0.5 eV for the third. By those, the first misses. Without GeO₂'s values, whose miss led us to change Ge's PAW file, the first group was 0.29 eV (26.6%) off, and the first misses. 49 more measured values have no calculated one. A measured peak's assignment to a bonding is itself often inferred, and some were measured on another shell, as Ga's and Ge's 3d. Of the shifts in the first two groups, O's 12 were 0.50 eV (32.1%) off. As a test of the frozen core, HSE06's shifts between gas molecules were set against all-electron ΔSCF in PySCF: O 1s was, on average over 15 shifts, 0.02 eV (1%) off; Al 2p was, on average over 2 shifts, 0.15 eV (12%) off. In r²SCAN, a cell of twice the area moved six shifts in three clean stacks by up to 0.04 eV (4% of a shift of 1 eV), and a 4 × 4 mesh of k-points by up to 0.01. A shift between two layers includes this model's interface dipole. Its error can only be judged from the band offsets, which have the functional's own error too. In our DFT code's HSE06 its barrier for holes from GaN into amorphous Al₂O₃, at its (0001) face, is 0.65 eV (60%) under the median of 5 laboratories' measurements, which span 1.4 eV. In our DFT code's HSE06 its barrier for holes from GaN into amorphous Al₂O₃, at its (000-1) face, is 0.56 eV (28%) under one laboratory's measurement. Over this study's defects the size checks average 0.02, 0.03 and 0.07 eV at charges 0, ±1 and ±2 (about 9, 3 and 6% of the initial-state changes), though far-reaching forms have none. At ±3 and ±4, where few have one, the correction for the defect's images averages 0.4 eV (25%). No higher charge has one, so those are the least sure. ", "notes": ["With the defect in charge +1, 5 bonds beyond the defect's own atoms have formed or broken, so the changes include a rearrangement of the stack."], "conventions": "A shift is positive where the binding energy is higher, and counts from a layer's mean line in the clean stack: O 1s and Al 2p from that of the amorphous Al₂O₃. A mean line is that of the layer's regular inner atoms, with their mean initial state and the mean screening of up to three of them. A shift's initial-state part is that of the core's Kohn–Sham level in the ground state, and its final-state part is the rest, which comes from how the hole is screened. Each binding energy is calculated as a difference from the same line in a gas, and put on an absolute scale by the measured O 1s at 539.9 eV in H₂O (as given in Huang, J. Chem. Theory Comput., 20, 7990, 2024) and Al 2p at 79.33 eV in Al(C₅H₇O₂)₃ (as given in Schaaf, Lawrence Berkeley Laboratory preprint LBL-4176, 1975, on an old scale that is probably about 0.2 eV low). A shift uses no measured value. The valence edge of GaN is its bulk's, at the layer's middle in the clean stack, in each functional's own bands, and a crystal's includes spin–orbit coupling. Its distance from this cell's last filled level is our DFT code's, with r²SCAN's for PBEsol. A measurement from the Fermi level is higher by that level's height over the edge. An IAO charge is an atom's charge in our DFT code's intrinsic atomic orbitals, in HSE06, without the hole. Atoms keep their numbers in the clean stack. A depth counts from the plane that divides two layers, which an interface's own atoms can lie on either side of. Interface 1 is the Ga face, (0001), of GaN under Al₂O₃. Interface 2 is the N face, (000-1), of GaN under Al₂O₃. Added atoms follow the last. A change is an atom's binding energy with the defect, less its own in the clean stack. Places in Å count from the defect's centre, with z across the layers. A size check is what a cell of twice the area, relaxed again, would add to a line's initial-state part, going by the potential at that atom in our DFT code's HSE06. The values don't include it.", "mean_lines_of_the_clean_stack": [{"line": "Al 2p", "layer": "amorphous Al₂O₃", "inner_atoms": 27, "of_which_a_hole_counts_in_the_mean": 3, "shift_eV": "the zero", "Al 2p binding energy from the valence edge of GaN, eV": {"HSE06": 72.97, "r²SCAN": 73.52, "PBEsol": 73.71}, "standard_deviation_of_their_initial_state_shifts_in_PBEsol_eV": 0.35, "slope_of_the_layer's_initial_state_shifts_along_z_in_PBEsol_eV_per_nm": 0.7, "part of the line that is screening by the other layers, in the continuum model, eV": -0.1}, {"line": "O 1s", "layer": "amorphous Al₂O₃", "inner_atoms": 40, "of_which_a_hole_counts_in_the_mean": 3, "shift_eV": "the zero", "O 1s binding energy from the valence edge of GaN, eV": {"HSE06": 529.45, "r²SCAN": 530.07, "PBEsol": 530.33}, "standard_deviation_of_their_initial_state_shifts_in_PBEsol_eV": 0.4, "slope_of_the_layer's_initial_state_shifts_along_z_in_PBEsol_eV_per_nm": 0.7, "part of the line that is screening by the other layers, in the continuum model, eV": -0.1}], "the_same_atoms_in_the_clean_stack": [{"atom": "O237", "place": "3.8 Å into the amorphous Al₂O₃ from interface 2", "bonds_angstrom": {"Al195": 1.863, "Al203": 1.987, "Al262": 2.019, "Al240": 2.173}, "iao_charge": -0.88, "O 1s shift, eV": {"HSE06": -0.43, "r²SCAN": -0.43, "PBEsol": -0.4}, "parts_of_PBEsol's_shift_eV": {"initial_state": 0.03, "final_state": -0.43}}, {"atom": "Al203", "place": "4.1 Å into the amorphous Al₂O₃ from interface 2", "bonds_angstrom": {"O250": 1.838, "O260": 1.852, "O268": 1.878, "O233": 1.92, "O237": 1.987}, "iao_charge": 1.33, "Al 2p shift, eV": {"HSE06": 0.56, "r²SCAN": 0.55, "PBEsol": 0.52}, "parts_of_PBEsol's_shift_eV": {"initial_state": 0.58, "final_state": -0.06}}, {"atom": "O184", "place": "2.9 Å into the amorphous Al₂O₃ from interface 2", "bonds_angstrom": {"Al236": 1.707, "Al241": 1.723, "Al183": 1.954}, "bond_angles_degrees": [92, 120, 124], "iao_charge": -0.91, "O 1s shift, eV": {"HSE06": 0.05, "r²SCAN": 0.05, "PBEsol": 0.03}, "parts_of_PBEsol's_shift_eV": {"initial_state": -0.05, "final_state": 0.08}}], "with_the_defect": [{"charge": "+1", "net_spin_moment_mu_B": 0, "Fermi levels at which our DFT code's HSE06 has it lowest of the charges that stayed at the defect, in eV over the valence edge of GaN where that layer comes nearest, in a gap of 3.21 eV": [0.0, 2.87], "place": "3.5 Å into the amorphous Al₂O₃ from interface 2", "new_bonds_angstrom": {"O155–Al213": 2.21, "Al178–O217": 2.07, "O237–H286": 0.97}, "broken_bonds_angstrom": {"Al195–O237": 2.72, "Al220–O282": 2.62, "O237–Al240": 2.65}, "atoms_with_a_hole": [{"atom": "O237", "which": "bonded to the added H", "place": "3.9 Å into the amorphous Al₂O₃ from interface 2", "bonds_angstrom": {"H286": 0.971, "Al203": 1.854, "Al262": 2.05}, "bond_angles_degrees": [96, 108, 117], "iao_charge": -0.77, "O 1s shift, eV": {"HSE06": 1.32, "r²SCAN": 1.31, "PBEsol": 1.2}, "parts_of_PBEsol's_shift_eV": {"initial_state": 1.12, "final_state": 0.08}, "change_eV": {"HSE06": 1.75, "r²SCAN": 1.74, "PBEsol": 1.6}, "parts_of_PBEsol's_change_eV": {"initial_state": 1.09, "final_state": 0.51}, "size_check_eV": -0.05}, {"atom": "Al203", "which": "2.3 Å from the defect's centre", "place": "4.2 Å into the amorphous Al₂O₃ from interface 2", "bonds_angstrom": {"O268": 1.823, "O250": 1.847, "O237": 1.854, "O260": 1.859, "O233": 1.933}, "iao_charge": 1.33, "Al 2p shift, eV": {"HSE06": 0.78, "r²SCAN": 0.77, "PBEsol": 0.72}, "parts_of_PBEsol's_shift_eV": {"initial_state": 0.73, "final_state": -0.01}, "change_eV": {"HSE06": 0.22, "r²SCAN": 0.21, "PBEsol": 0.19}, "parts_of_PBEsol's_change_eV": {"initial_state": 0.14, "final_state": 0.05}, "size_check_eV": -0.01}, {"atom": "O184", "which": "1.9 Å from the defect's centre", "place": "2.9 Å into the amorphous Al₂O₃ from interface 2", "bonds_angstrom": {"Al236": 1.723, "Al241": 1.746, "Al183": 2.002}, "bond_angles_degrees": [91, 121, 121], "iao_charge": -0.9, "O 1s shift, eV": {"HSE06": 0.69, "r²SCAN": 0.67, "PBEsol": 0.64}, "parts_of_PBEsol's_shift_eV": {"initial_state": 0.69, "final_state": -0.05}, "change_eV": {"HSE06": 0.63, "r²SCAN": 0.63, "PBEsol": 0.61}, "parts_of_PBEsol's_change_eV": {"initial_state": 0.74, "final_state": -0.13}, "size_check_eV": -0.05}], "near_atoms_angstrom": {"H286": [0.0, 0.0, 0.0], "O237": [0.85, -0.28, -0.39], "O184": [-1.68, 0.71, 0.59], "Al203": [0.79, -2.11, -0.66], "O187": [-0.16, -0.47, 2.38], "O250": [-0.69, -2.31, 0.41], "O185": [-0.4, 1.01, -2.28], "Al236": [-1.08, 2.33, 0.56], "Al262": [1.16, 0.23, -2.35], "O266": [0.52, 2.71, 0.09], "Al240": [2.14, 2.04, -0.28], "Al183": [-1.57, 0.67, 2.59], "Al208": [1.46, 0.13, 2.83], "O233": [1.55, -1.51, -2.34], "Al241": [-3.17, 0.3, -0.23], "Al251": [-0.62, -2.29, 2.35], "O170": [2.39, 1.42, -1.9]}, "PBEsol's initial-state changes of the near atoms' lines, with no hole, eV": {"O237 1s": 1.09, "O184 1s": 0.74, "Al203 2p": 0.14, "O187 1s": 0.52, "O250 1s": 0.26, "O185 1s": 0.21, "Al236 2p": 0.54, "Al262 2p": 0.25, "O266 1s": 0.45, "Al240 2p": 0.29, "Al183 2p": 0.51, "Al208 2p": 0.64, "O233 1s": 0.23, "Al241 2p": 0.46, "Al251 2p": 0.33, "O170 1s": 0.29}}, {"charge": "−1", "net_spin_moment_mu_B": 0, "Fermi levels at which our DFT code's HSE06 has it lowest of the charges that stayed at the defect, in eV over the valence edge of GaN where that layer comes nearest, in a gap of 3.21 eV": [2.88, 3.21], "place": "5.0 Å into the amorphous Al₂O₃ from interface 2", "new_bonds_angstrom": {"Al178–O217": 2.26, "Al203–H286": 1.8}, "atoms_with_a_hole": [{"atom": "O237", "which": "2.8 Å from the defect's centre", "place": "3.8 Å into the amorphous Al₂O₃ from interface 2", "bonds_angstrom": {"Al195": 1.857, "Al203": 2.031, "Al262": 2.063, "Al240": 2.07}, "iao_charge": -0.87, "O 1s shift, eV": {"HSE06": -0.86, "r²SCAN": -0.85, "PBEsol": -0.79}, "parts_of_PBEsol's_shift_eV": {"initial_state": -0.32, "final_state": -0.47}, "change_eV": {"HSE06": -0.42, "r²SCAN": -0.41, "PBEsol": -0.39}, "parts_of_PBEsol's_change_eV": {"initial_state": -0.35, "final_state": -0.04}, "size_check_eV": 0.02}, {"atom": "Al203", "which": "bonded to the added H", "place": "4.2 Å into the amorphous Al₂O₃ from interface 2", "bonds_angstrom": {"H286": 1.799, "O250": 1.872, "O268": 1.895, "O233": 1.979, "O260": 2.024, "O237": 2.031}, "iao_charge": 1.2, "Al 2p shift, eV": {"HSE06": -0.25, "r²SCAN": -0.25, "PBEsol": -0.27}, "parts_of_PBEsol's_shift_eV": {"initial_state": 0.0, "final_state": -0.27}, "change_eV": {"HSE06": -0.81, "r²SCAN": -0.8, "PBEsol": -0.79}, "parts_of_PBEsol's_change_eV": {"initial_state": -0.59, "final_state": -0.2}, "size_check_eV": 0.04}, {"atom": "O184", "which": "3.0 Å from the defect's centre", "place": "2.9 Å into the amorphous Al₂O₃ from interface 2", "bonds_angstrom": {"Al236": 1.708, "Al241": 1.725, "Al183": 1.925}, "bond_angles_degrees": [93, 120, 125], "iao_charge": -0.91, "O 1s shift, eV": {"HSE06": -0.23, "r²SCAN": -0.23, "PBEsol": -0.23}, "parts_of_PBEsol's_shift_eV": {"initial_state": -0.32, "final_state": 0.09}, "change_eV": {"HSE06": -0.29, "r²SCAN": -0.28, "PBEsol": -0.26}, "parts_of_PBEsol's_change_eV": {"initial_state": -0.27, "final_state": 0.01}, "size_check_eV": -0.02}], "near_atoms_angstrom": {"H286": [0.0, 0.0, 0.0], "Al203": [1.41, -0.78, 0.8], "Al255": [-0.78, 1.01, -1.54], "O185": [0.63, 2.13, -0.76], "O250": [0.07, -1.23, 2.02], "O246": [0.2, -0.26, -2.4], "O191": [-1.53, -1.81, -0.52], "Al253": [0.07, -1.97, -1.58], "O233": [2.37, -0.39, -0.89], "Al257": [-1.52, -1.66, 1.29], "O268": [1.06, -2.41, -0.08], "Al262": [2.22, 1.39, -0.82], "O237": [2.25, 1.03, 1.21], "O175": [-2.01, 1.84, -0.42], "Al241": [-2.31, 1.39, 1.26], "O184": [-0.92, 1.83, 2.18], "O235": [-2.76, -0.28, 1.58]}, "PBEsol's initial-state changes of the near atoms' lines, with no hole, eV": {"Al203 2p": -0.59, "Al255 2p": -0.24, "O185 1s": -0.55, "O250 1s": -0.67, "O246 1s": -0.35, "O191 1s": -0.43, "Al253 2p": -0.12, "O233 1s": -0.4, "Al257 2p": -0.36, "O268 1s": -0.39, "Al262 2p": -0.45, "O237 1s": -0.35, "O175 1s": -0.49, "Al241 2p": -0.31, "O184 1s": -0.27, "O235 1s": -0.28}}], "agreement_of_the_functionals_on_the_changes": {"margin": 0.1, "all methods": {"on_each_atom's_sign": {"agree": 6, "disagree": 0}, "on_each_pair's_order": {"agree": 15, "disagree": 0}}, "r²SCAN against HSE06": {"on_each_atom's_sign": {"agree": 6, "disagree": 0}, "on_each_pair's_order": {"agree": 15, "disagree": 0}, "mean_difference": 0.00167, "mean_absolute_difference_as_percent_of_the_mean_size": 1.2, "mean_absolute_difference_in_changes_between_atoms_as_percent_of_their_mean_size": 1.0}, "PBEsol against HSE06": {"on_each_atom's_sign": {"agree": 6, "disagree": 0}, "on_each_pair's_order": {"agree": 15, "disagree": 0}, "mean_difference": -0.02, "mean_absolute_difference_as_percent_of_the_mean_size": 6.8, "mean_absolute_difference_in_changes_between_atoms_as_percent_of_their_mean_size": 6.8}}, "median minutes for one hole on 32 CPUs, with each functional starting from the last one's orbitals": {"PBEsol": 5.4, "r²SCAN": 5.4, "HSE06": 45.2}, "run_times": ["single points of the ground state in VASP, in PBEsol, then r²SCAN, then HSE06, 3 runs (285 to 286 atoms): 3,703 to 4,548 s each on 32 vCPUs (AMD EPYC).", "single points with a core hole in VASP, in PBEsol, then r²SCAN, then HSE06, 15 runs (285 to 286 atoms): 2,356 to 4,660 s each on 32 vCPUs (AMD EPYC, Intel Xeon)."]}